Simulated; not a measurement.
{"formula": "Ag3Au12Sb", "space_group": "P4/mmm", "property": "plasma frequency and Fermi velocity", "method": {"name": "r²SCAN", "program": "The DFT code and BoltzTraP2 26.3.1", "known_error": "In our tests on 28 metals, its plasma frequencies missed the measured ones by 13% in the median and were mostly too high, most of all in the magnets Fe and FeSn, at 1.7 and 2.6 times the measured."}, "notes": ["BoltzTraP2 interpolated the bands from 1224 irreducible k-points. The sums over the Fermi surface are at 300 K, without spin–orbit coupling. The plasma frequency is Drude's, unscreened. All electrons are taken to have one mean free path λ, which isn't calculated. Correlations that make electrons heavier are left out."], "structure": {"cell": {"a": 4.148, "c": 16.694}, "sites": [["Ag", "1a", 0, 0, 0], ["Ag", "2g", 0, 0, 0.2434], ["Au", "1c", 0.5, 0.5, 0], ["Au", "1d", 0.5, 0.5, 0.5], ["Au", "2h", 0.5, 0.5, 0.2428], ["Au", "4i", 0, 0.5, 0.1213], ["Au", "4i", 0, 0.5, 0.3655], ["Sb", "1b", 0, 0, 0.5]], "relaxed_in": "r²SCAN", "starting_structure": "a calculated one from the Alexandria database"}, "values": {"plasma_frequency_eV": 5.72, "rms_fermi_velocity_1e5_m_per_s": 9.01, "resistivity_times_mean_free_path_1e-16_ohm_m2": 14.6, "lowest_plasma_frequency_eV": 5.46, "highest_plasma_frequency_eV": 5.85, "resistivity_times_mean_free_path_along_best_axis_1e-16_ohm_m2": 14.0, "resistivity_times_mean_free_path_along_worst_axis_1e-16_ohm_m2": 15.9}, "ground_state": {"method": "r²SCAN", "program": "dft", "energy_above_hull_meV_per_atom": 40, "magnetic_order": "none"}, "notes_on_the_results": {"notes": ["The plasma frequency is 5.85 eV in the ab plane and 5.46 along c, with a root mean square of 5.72. On their own k-mesh, these sums have 0.28 states per eV and atom at the Fermi level.", "The resistivity times λ is 14.0 × 10⁻¹⁶ Ω m² in the ab plane and 15.9 along c, with a harmonic mean of 14.6."]}, "run_times": {"this_property": ["r²SCAN single point with band energies, 11 runs (16 atoms, 196 k-points): from 21 s (bands at 40 k-points) to 79 s (bands at 320 k-points) on 16 vCPUs, summing to 9.5 min.", "BoltzTraP2, band interpolation and Boltzmann transport, 5 runs (16 atoms, 9 bands): from 6 s (40 irreducible k-points) to 15 s (1,224 irreducible k-points) on 4 vCPUs (AMD EPYC), summing to 47 s.", "Together these used 2.6 vCPU-hours."]}}